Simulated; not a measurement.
{"formula": "Cs4IrO4", "space_group": "C2/m", "property": "electronic permittivity and Born charges", "method": {"name": "HSE06 perturbation theory, with the ions held, on the structure from r²SCAN, in its magnetic order", "program": "our DFT code", "known_error": "In our tests of HSE06 on 15 magnetic insulators, beside four in which it gave no value or didn't finish, the electronic permittivity was typically 6% from the measured one, and no crystal's mean error was much over 10%, except in two compounds of Eu, whose values were 20 and 51% too high, but no tested crystal had a moment on a 4d or 5d metal."}, "notes": ["The indices and the reflectance, at normal incidence, hold well below the gap and above the vibrations, and the polarisability is by Clausius and Mossotti's relation. A single permittivity is a mean over directions, and the single index and the reflectance follow from the mean electronic permittivity. The principal indices are listed lowest first, and the birefringence is their spread.", "Tensors have x along a and y in the plane of a and b, and a Born tensor is that of the atom at its site's listed position, with a row for each direction of the field. An element's sites are numbered in the structure's order.", "The structure's stability wasn't tested in HSE06.", "The values leave out spin–orbit coupling.", "The remaining notes are on the crystal's structure and ground state.", "The magnetic orders were compared without spin–orbit coupling, which is strong on Ir, and can change which is lowest.", "r²SCAN can choose the wrong magnetic order, or give one to a crystal that really has none."], "caution": "Some of these results are doubtful; see the notes after them.", "values": {"electronic_permittivity": 3.54, "refractive_index": 1.88, "principal_refractive_indices": [1.735, 1.949, 1.954], "birefringence": 0.219, "reflectance_below_the_gap": 0.094, "electronic_polarisability_Å3_per_formula_unit": 24.5, "electronic_permittivity_tensor": [[3.21, 0, 0.34], [0, 3.82, 0], [0.34, 0, 3.6]], "born_charges_e": [{"site": "Cs1", "mean": 1.5, "tensor": [[1.08, 0, 0.31], [0, 1.31, 0], [0.29, 0, 2.1]]}, {"site": "Cs2", "mean": 1.38, "tensor": [[1.65, 0, -0.21], [0, 1.64, 0], [-0.1, 0, 0.84]]}, {"site": "Ir", "mean": 2.72, "tensor": [[0.63, 0, 2.62], [0, 4.72, 0], [2.57, 0, 2.83]]}, {"site": "O", "mean": -2.12, "tensor": [[-1.52, -0.66, -0.71], [-0.68, -2.66, -0.88], [-0.73, -0.86, -2.17]]}]}, "structure": {"cell": {"a": 10.432, "b": 6.727, "c": 6.739, "beta": 109.06}, "sites": [["Cs", "4i", 0.1907, 0, 0.5872], ["Cs", "4i", 0.3843, 0, 0.1559], ["Ir", "2a", 0, 0, 0], ["O", "8j", 0.108, 0.2014, 0.1797]], "relaxed_in": "r²SCAN", "starting_structure": "a calculated one from the Materials Project"}, "ground_state": {"method": "r²SCAN", "program": "our DFT code", "energy_above_hull_meV_per_atom": 0, "magnetic_order": "antiferromagnetic"}, "notes_on_the_results": {"notes": ["Where the gap without exact exchange is narrow or closed, as it is here, HSE06's electronic permittivity can be far off.", "The remaining notes are on the crystal's structure and ground state.", "An estimate puts this formula's other structure higher. It rests on a stored DFT result in VASP's r²SCAN, shifted by a fit to the scale of our DFT code's r²SCAN. Only the shift depends on a structure that a learned potential relaxed.", "Without a U, the gap in r²SCAN of a compound with moments on an open d shell can be several times too narrow."]}, "run_times": {"this_property": ["Our DFT code, HSE06 single point (18 atoms, 24 k-points, spin-polarised): 39 s on 16 vCPUs (AMD EPYC).", "Our DFT code, HSE06 DFPT permittivity and Born charges with their ground state (18 atoms, 24 k-points, further k-points of its own for the field's response, spin-polarised): 5.8 min on 32 vCPUs (AMD EPYC).", "Together these used 3.3 vCPU-hours."]}}